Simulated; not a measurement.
{"fragment": "SiHI2", "formula": "SiHI2", "covered_by": "PF3*, 7 in the cell, or 4.4 a nm²", "face": "IrSi(011)", "about": "Part of a network of reactions for the thermal atomic layer deposition of IrSi on itself. The slab was cut from the crystal at rev-vdW-DF2's lattice (a = 5.556, b = 3.295, c = 6.265 Å), and is 7.4 Å thick, with its lowest 50% of atoms held and Si outermost. In rev-vdW-DF2 it had the lowest surface energy, by only 1 to 3%, of 38 endings of 9 low-index faces that aren't polar, each in its smallest cell, at chemical potentials midway between those of the film's equilibria with its two neighbouring solids. In rev-vdW-DF2's tests of this slab with Cl, CO and an adatom, a finer k-mesh than the energies' moved an energy of adsorption by up to 0.03 eV (1.6%), and more held layers by 0.07 eV (4.1%), where the percentages are of those energies' mean size.", "method": "Plane-wave PAW DFT in our DFT code. rev-vdW-DF2 made the structures and vibrations, from starts that learned potentials proposed, and r²SCAN+rVV10, optB88-vdW and RPBE are single points on those structures. optB88-vdW is close kin to rev-vdW-DF2, so their agreement shows little. RPBE has no dispersion, so it binds large fragments too weakly, to the slab and to each other. A star marks what is adsorbed. Energies are electronic, with no zero-point energy unless they say so. PET-MAD ran with D3 dispersion. The slab is Ir48Si48, with its lowest 48 atoms held, in a cell of 1.57 nm² by 25 Å, with a dipole correction. Its k-mesh is 2×2 shifted for structures and 2×2 shifted for energies, which are extrapolated from a Gaussian smearing of 0.2 eV. Each energy had a search for lower electronic states. rev-vdW-DF2's also tested for a magnet, and the other methods have spin only where it found one. In a bond or a structure the slab's atoms are marked (s) and the layer's (l), and z is from the slab's highest atom under the layer alone. Atoms count as bonded within 1.22 times the sum of their covalent radii plus 0.1 Å, and hollows of different stacking aren't told apart. Wavenumbers are with the slab held still, so by the reduced mass the stretch of a bond to one of its atoms is too low, by up to about half where that atom is much the lighter. The layer is held still too, so the stretch of a heavy atom's bond to one of its light atoms can be several times too low. The layer's copies are spectators, and whatever the equation names is added to them. Every structure has that same count, which stay whole on the slab but are arranged anew, and its energy is taken against the layer alone, as its own search arranged it, which needn't be the lowest way. What is added can squeeze the spectators into the rest of a small cell, which can cost more than on a wide face at this coverage. Only a metal atom that is added, bare or in a complex, may bond to spectators, and not if one of its ligands is their like. Any other bond to one counts as another species, and so as another step. Whether such a layer would form, or last at a process's temperature, isn't tested here.", "the_layer_alone_in_rev-vdW-DF2": {"copies_by_their_bonds": {"P to 1 Ir": 7}}, "known_errors": ["Against 9 binding energies of H, O and small molecules on Ru, Rh and Ir, derived from measurements, the mean absolute error was 0.33 eV (29% of the mean size) in rev-vdW-DF2, 0.49 (43%) in r²SCAN+rVV10, 0.33 (29%) in optB88-vdW and 0.29 (25%) in RPBE. In rev-vdW-DF2, all of them were too strong. RPBE's error is mostly that of NH₃ and two alkanes, which it binds too weakly or not at all. In rev-vdW-DF2, 7 differences between them of over 0.2 eV (0.61 on average) were 25% off, and 100% had the right sign. So rev-vdW-DF2 missed our pass mark (0.2 eV and 25%, with differences under 50% off and 85% right in sign). Trends between faces are barely tested. No measured case had a halogen, a precursor or a large ligand, or was on Mo or a compound.", "That check is of clean faces. Among spectators only two values were checked, water's binding among O on Ru and CO's barrier to burning among O on Rh (with 0.44 of a layer, against the measured 0.5), and the mean absolute error was 0.18 eV (20% of the mean size) in rev-vdW-DF2, 0.33 (37%) in r²SCAN+rVV10, 0.18 (21%) in optB88-vdW and 0.27 (30%) in RPBE. These are too few for a pass.", "A lower arrangement may exist. A fragment that is no step's reactant has seldom had such a start.", "Of 161 random states and tops on covered faces, a search twice as long from another seed found one lower by over 0.1 eV for 29 (18%), by 1.12 eV at most, and only a higher one for 25. It found one for 1 of the 2 that had none.", "In 14 random cases with no spin in the narrower cells, VASP's r²SCAN+rVV10 gave the saddles' heights over their two ends within 0.008 eV of this program's on average (1.0% of their mean size), and 0.04 eV at worst."], "search": "The learned potential PET-MAD relaxed 64 starts, and then 32 changes to the lowest. Some were set aside, as a spectator broke up (12 starts); it broke up (8 starts); a spectator rose out of contact with the slab (4 starts). Another learned potential relaxed the lowest again. DFT relaxed 4 of the proposed structures.", "reaction": "2 HI(g) + SiH4(g) → SiHI2* + 2.5 H2(g)", "its_energy_eV": {"covered": {"rev-vdW-DF2": -1.36, "r²SCAN+rVV10": -1.64, "optB88-vdW": -1.43, "RPBE": 0.57, "range": "2.21 eV, 177% of their mean size (0.28 eV without RPBE)", "signs": "differ, but only by RPBE's"}, "clean": {"rev-vdW-DF2": -3.46, "r²SCAN+rVV10": -3.78, "optB88-vdW": -3.38, "RPBE": -2.31}}, "rise_from_the_clean_face_eV": {"rev-vdW-DF2": 2.1, "r²SCAN+rVV10": 2.15, "optB88-vdW": 1.95, "RPBE": 2.88, "range": "0.93 eV, 41% of their mean size (0.20 eV without RPBE)", "signs": "agree"}, "in_rev-vdW-DF2": {"bonded": "I to 1 Ir; Si to 1 Si", "bonded_on_the_clean_face": "Si to 2 Ir; H to 1 Ir; I to 1 Si", "bonds_to_the_slab_Å": {"I1–Ir(s)": [2.81], "Si2–Si(s)": [2.41]}, "own_bonds_Å": {"I1–Si2": 2.56, "Si2–H3": 1.48, "Si2–I4": 2.47}, "bader_charge_e": 0.1, "bader_charges_e": {"I1": -0.21, "Si2": 1.33, "H3": -0.6, "I4": -0.41}, "work_function_eV": {"the_layer_alone": 5.32, "with_it": 5.25}, "wavenumbers_cm-1": "32 41 69 87 90 95 226 295 373 662 719 2212", "to_the_nearest_spectators_Å": ["Si2–F(l) 2.69", "Si2–F(l) 3.10", "I1–F(l) 3.14"], "structure_Å": "I1 0.00 0.00 1.88; Si2 -2.47 0.14 2.56; H3 -2.72 -1.28 2.92; I4 -2.42 1.32 4.73; Ir(s) -0.89 0.81 -0.66; Si(s) -3.16 0.62 0.30; F(l) -5.06 -0.40 3.06; F(l) -4.84 2.13 2.53; F(l) -0.31 -2.92 3.00"}, "doubts": ["Some of these results are doubtful; see the notes after them."], "notes_on_the_results": {"doubts": ["In rev-vdW-DF2 1 of 4 starts of SiHI2* didn't stay as they were. The lowest of those bonded to a spectator, or changed or pushed off one, 0.44 eV below the given state, which may be short-lived.", "In rev-vdW-DF2 2 of 5 starts of SiHI2* on the clean face didn't stay as they were. The lowest of those became SiHI* + I*, 0.56 eV below the given state, which may be short-lived."]}, "run_times": ["a search for a fragment's layers with the learned potential PET-MAD (144 atoms): 4,819 s on 16 vCPUs (AMD EPYC).", "anneals by molecular dynamics, and relaxations with a learned potential, and not DFT (124 atoms): 102 s on one shared H100.", "relaxations with a learned potential, and not DFT, 2 runs (124 to 128 atoms): 2 to 4 s each on one shared H100.", "rev-vdW-DF2 relaxation of a slab in our DFT code, 9 runs (124 to 128 atoms): 124 to 733 s each on 16 vCPUs (AMD EPYC, Intel Xeon).", "rev-vdW-DF2 single point on a slab in our DFT code, with a search for lower electronic states, 3 runs (124 to 128 atoms): 37 to 531 s each on 16 vCPUs (AMD EPYC).", "a search for a fragment's poses with the learned potential PET-MAD (100 atoms): 560 s on 16 vCPUs (Intel Xeon).", "a search for a fragment's poses among spectators with the learned potential PET-MAD (128 atoms): 927 s on 16 vCPUs (Intel Xeon).", "r²SCAN+rVV10 single point on a slab in our DFT code, with a search for lower electronic states, 2 runs (124 to 128 atoms): 262 to 324 s each on 16 vCPUs (AMD EPYC, Intel Xeon).", "optB88-vdW single point on a slab in our DFT code, with a search for lower electronic states, 2 runs (124 to 128 atoms): 68 to 70 s each on 16 vCPUs (AMD EPYC).", "RPBE single point on a slab in our DFT code, with a search for lower electronic states, 2 runs (124 to 128 atoms): 38 to 53 s each on 16 vCPUs (AMD EPYC).", "rev-vdW-DF2 force constants of an adsorbate by finite differences in our DFT code (128 atoms): 586 s on 16 vCPUs (AMD EPYC)."]}